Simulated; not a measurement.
{"formula": "SrNiSn", "space_group": "C2/m", "property": "band gap", "method": {"name": "HSE06, without phonons or spin–orbit coupling", "program": "dft", "known_error": "In our tests HSE06 closed several narrow gaps, of up to 0.3 eV, and an optical one of 0.75 eV. A zero can also be false where the real crystal has a lower symmetry."}, "structure": {"cell": {"a": 12.326, "b": 4.4, "c": 5.682, "beta": 101.77}, "sites": [["Sr", "4i", 0.1153, 0, 0.3189], ["Ni", "4i", 0.2075, 0, 0.8871], ["Sn", "4i", 0.3912, 0, 0.1813]], "relaxed_in": "r²SCAN", "starting_structure": "a calculated one from the Open Quantum Materials Database"}, "values": {"band_gap_eV": 0.0, "band_gap_with_spin_orbit_eV": null}, "ground_state": {"method": "r²SCAN", "program": "dft", "energy_above_hull_meV_per_atom": 50, "band_gap_eV": 0.0, "band_gap_with_spin_orbit_eV": 0.0, "magnetic_order": "none"}, "notes_on_the_results": {"notes": ["HSE06 with spin–orbit coupling wasn't run, since so plain a metal would have no gap with it either.", "The remaining notes are on the crystal's structure and ground state.", "Another structure of this formula, one from OQMD in space group P2_1/c, lies 10 meV per atom below the crystal."]}, "run_times": {"this_property": ["HSE06 single point with band energies (6 atoms, 100 k-points, bands at 10 k-points): 24 s on 16 vCPUs (AMD EPYC)."]}}